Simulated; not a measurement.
{"formula": "Rh4CuGe2", "space_group": "R-3m", "property": "electric field gradients and quadrupole couplings", "method": {"name": "r²SCAN", "program": "dft", "known_error": "In our tests on 74 crystals, 83 quadrupole couplings of various elements lay typically 10% from the measured ones, and within 25% four times in five, though small ones can be far off."}, "notes": ["The gradients are for atoms at rest. Vzz is the tensor's principal value of largest size. A coupling is the size of eQVzz/h, for the isotope's tabulated quadrupole moment Q (Stone, IAEA, INDC(NDS)-0833, 2021). A site's number counts its element's sites in the structure's order."], "caution": "Some of these results are doubtful; see the notes after them.", "values": {"sites": {"Rh1": {"Vzz_1e21_V_per_m2": -1.42, "asymmetry": 0.0}, "Rh2": {"Vzz_1e21_V_per_m2": 1.24, "asymmetry": 0.0}, "Cu": {"Vzz_1e21_V_per_m2": 0.24, "asymmetry": 0.0, "Vzz_axis": "along c (towards a neighbouring Rh)", "isotope": "63Cu", "quadrupole_coupling_size_MHz": 1.28, "highest_NQR_line_MHz": 0.638}, "Ge": {"Vzz_1e21_V_per_m2": 0.68, "asymmetry": 0.0, "isotope": "73Ge", "quadrupole_coupling_size_MHz": 3.22, "highest_NQR_line_MHz": 0.537}}}, "structure": {"cell": {"a": 4.117, "c": 20.215}, "sites": [["Rh", "6c", 0, 0, 0.1258], ["Rh", "6c", 0, 0, 0.3764], ["Cu", "3a", 0, 0, 0], ["Ge", "6c", 0, 0, 0.2473]], "relaxed_in": "r²SCAN", "starting_structure": "a calculated one from the Alexandria database"}, "ground_state": {"method": "r²SCAN", "program": "dft", "energy_above_hull_meV_per_atom": 15, "magnetic_order": "none"}, "notes_on_the_results": {"notes": ["By Löwdin's projections, Cu's d orbitals hold 9.70 electrons, and dxy + dx²−y² − (dxz + dyz)/2 − dz² is 0.00, with z along the axis of Vzz. These counts move charge from anions to cations, so they compare only between sites with like neighbours, and to about 0.03 electron. A positive imbalance makes Vzz more positive, but uneven p orbitals, which aren't counted, often outweigh it.", "At Rh1, Rh2 and Ge, a coarser mesh of k-points may change the gradient by up to a quarter, or by 0.04 × 10²¹ V/m² where it is small."]}, "run_times": {"this_property": ["r²SCAN single point with electric field gradients (7 atoms, 4,000 k-points): 17 s on 16 vCPUs (AMD EPYC).", "r²SCAN single point with electric field gradients (7 atoms, 2,048 k-points): 31 s on 4 vCPUs (AMD EPYC).", "r²SCAN single point (7 atoms, 864 k-points): 18 s on 4 vCPUs (AMD EPYC).", "Together these used 7.8 vCPU-minutes."]}}